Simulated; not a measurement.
{"formula": "Ni4IrSn", "space_group": "C2/m", "property": "plasma frequency and Fermi velocity", "method": {"name": "r²SCAN", "program": "The DFT code and BoltzTraP2 26.3.1", "known_error": "In our tests on 28 metals, its plasma frequencies missed the measured ones by 13% in the median and were mostly too high, most of all in the magnets Fe and FeSn, at 1.7 and 2.6 times the measured."}, "notes": ["BoltzTraP2 interpolated the bands from 2860 irreducible k-points. The sums over the Fermi surface are at 300 K, without spin–orbit coupling. The plasma frequency is Drude's, unscreened. All electrons are taken to have one mean free path λ, which isn't calculated. Correlations that make electrons heavier are left out.", "These are the figures of the magnetic order that is given, and can change much with that order."], "caution": "The crystal's structure or ground state is in some doubt; see the notes after the results.", "values": {"plasma_frequency_eV": 3.41, "rms_fermi_velocity_1e5_m_per_s": 2.76, "resistivity_times_mean_free_path_1e-16_ohm_m2": 12.8, "lowest_plasma_frequency_eV": 2.77, "highest_plasma_frequency_eV": 3.71, "resistivity_times_mean_free_path_along_best_axis_1e-16_ohm_m2": 10.9, "resistivity_times_mean_free_path_along_worst_axis_1e-16_ohm_m2": 18.4}, "structure": {"cell": {"a": 4.49, "b": 7.807, "c": 4.465, "beta": 105.74}, "sites": [["Ni", "4g", 0, 0.324, 0], ["Ni", "4h", 0, 0.1669, 0.5], ["Ir", "2a", 0, 0, 0], ["Sn", "2d", 0, 0.5, 0.5]], "relaxed_in": "r²SCAN", "starting_structure": "a calculated one from the Alexandria database"}, "ground_state": {"method": "r²SCAN", "program": "dft", "energy_above_hull_meV_per_atom": 71, "magnetic_order": "antiferromagnetic", "kind_of_order_is_decided_in_this_method": false}, "notes_on_the_results": {"notes": ["The plasma frequency is 3.71 eV normal to the bc plane, 3.65 along b and 2.77 along c, with a root mean square of 3.41. On their own k-mesh, these sums have 0.73 states per eV and atom at the Fermi level.", "The resistivity times λ is 10.9 × 10⁻¹⁶ Ω m² along b, 11.2 normal to the bc plane and 18.4 along c, with a harmonic mean of 12.8.", "The remaining notes are on the crystal's structure and ground state.", "The magnetic order is undecided, since the lowest states are too close to rank with confidence. DFT often gives a metal weak moments that the real one lacks, so this one's may not be real.", "The moments vanish in a run with spin–orbit coupling, so the magnetic order that is given may exist only without it."]}, "run_times": {"this_property": ["r²SCAN single point with band energies, 15 runs (12 atoms, 675 k-points, spin-polarised): from 36 s (bands at 408 k-points) to 72 s (bands at 398 k-points) on 16 vCPUs, summing to 14 min.", "BoltzTraP2, band interpolation and Boltzmann transport, 4 runs (12 atoms): from 7 s (20 bands, 160 irreducible k-points) to 45 s (22 bands, 2,860 irreducible k-points) on 4 vCPUs (Intel Xeon), summing to 72 s.", "Together these used 3.8 vCPU-hours."]}}